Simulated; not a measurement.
{"material": "amorphous Si₄₂C₄₀H₁₈ at 2.102 g/cm³", "family": "covalent amorphous films", "design": {"base": "Si", "second": "H", "second_percent": 18, "third": "C", "third_percent": 40, "fourth": null, "fourth_percent": 0, "packing": 86}, "nominal_atomic_percent": {"C": 40.0, "H": 18.0, "Si": 42.0}, "method": "One cell of this glass, which learned potentials quenched from the melt and DFT then relaxed. One cell's values scatter about the glass's. Springs hindered gas molecules from forming while it was hot, and where there is Si they also hinder any O from bonding to C or H. The density is an input. So fast a quench leaves far more dangling bonds than a real film has, and the composition may really crystallise or unmix. VASP then calculated the cells in r²SCAN+rVV10 at one k-point, without spin. A cell counts as relaxed if no force is over 0.15 eV/Å. A learned potential proposes how the ions follow a strain or a field, and directions in which it slides are pinned. That can leave one cell's modulus a fifth too high. The moduli are Voigt's averages, an upper bound. Neighbours are counted within 0.4 Å of the sum of their covalent radii but not across four-membered rings, and their means are over the atoms other than hydrogen. The mean bond length averages each kind of bond's median, and leaves out bonds to hydrogen. The formation energy is from the elements' crystals and molecules, whose runs had their own cutoff and k-meshes, with no correction. The electrons' responses are plain r²SCAN's. The spectrum is of independent electrons on a finer mesh, with the empty bands raised by HSE06's shift. The index is at 633 nm, from ε∞ in a finite field, with that spectrum's dispersion. A defect's absorption can pull a cell's index below √ε∞.", "check_against_measurements": {"summary": "Against measurements on deposited films, at their measured densities, this method's mean error, and its root-mean-square error in a change, were: Young's modulus 15% high and 31% (9 cases, and 4 with no value); index 31% high and 76% (10 cases, and 7 with no value); dielectric constant κ 4% low and 23% (13 cases, and 1 with no value). Over amorphous materials of all sorts, they were 1% high and 2% for 50 bond lengths, and 1% high and 13% for 53 coordination numbers. The index did no better than predicting no change. No formation energy or thermal conductivity was compared.", "properties": {"Young's modulus": {"bar": "missed, with an error in a change of 31%, against a bar of 22% and 143% for predicting no change", "least_change_taken_as_resolved": "37%"}, "dielectric constant κ": {"bar": "missed, with an error in a change of 23%, against a bar of 15% and 40% for predicting no change", "least_change_taken_as_resolved": "27%"}, "mean bond length": {"bar": "missed, with an error in a change of 2.7% among films, against a bar of 2% and 22% for predicting no change", "least_change_taken_as_resolved": "4%"}, "mean coordination number": {"bar": "missed, with an error in a change of 13% (15% among films), against a bar of 10% and 69% for predicting no change", "least_change_taken_as_resolved": "17%"}}, "failed": {"refractive index": "an error in a change of 76%, against a bar of 3.5% and 18% for predicting no change"}}, "atoms_in_the_cell": {"C": 44, "H": 20, "Si": 46}, "density_g_per_cm3": 2.102, "youngs_modulus_gpa": 136.221, "mean_coordination": 3.889, "mean_bond_length_angstrom": 1.915, "formation_energy_ev_per_atom": 0.157, "pressure_gpa": -4.974, "bulk_modulus_gpa": 71.438, "shear_modulus_gpa": 57.613, "failures": [], "structure_from_the_learned_potential": {"cubic_cell_side_angstrom": 11.329, "positions_angstrom": {"C": [[0.717, 5.285, 4.165], [3.158, 3.437, 0.365], [7.734, 4.79, 4.675], [1.682, 10.954, 3.78], [2.752, 8.29, 3.805], [9.874, 4.066, 6.349], [3.178, 1.29, 5.742], [8.253, 1.654, 5.377], [2.588, 2.927, 3.584], [10.345, 7.238, 2.441], [4.308, 0.726, 2.296], [4.627, 3.066, 9.128], [0.108, 7.285, 8.073], [5.255, 7.159, 5.449], [10.407, 7.215, 5.476], [10.94, 2.235, 4.115], [4.066, 4.636, 0.213], [1.874, 1.723, 8.783], [11.178, 0.949, 6.808], [5.67, 2.153, 4.737], [9.478, 9.538, 7.308], [1.959, 9.871, 9.413], [4.055, 9.792, 5.79], [4.092, 4.309, 6.255], [9.056, 4.91, 3.76], [1.259, 3.496, 6.443], [2.324, 4.949, 8.909], [10.07, 10.354, 4.556], [0.091, 4.073, 1.708], [6.957, 10.78, 3.794], [1.071, 9.295, 6.386], [2.44, 6.571, 6.483], [4.175, 0.563, 10.606], [6.896, 3.506, 7.262], [3.23, 7.349, 10.694], [2.208, 5.831, 1.998], [7.957, 7.764, 3.931], [7.949, 6.533, 7.058], [5.774, 0.565, 7.584], [3.02, 7.487, 7.611], [5.937, 8.688, 8.0], [8.298, 10.462, 6.884], [2.561, 9.961, 0.951], [5.351, 5.763, 8.82]], "H": [[5.68, 2.431, 0.602], [7.372, 10.529, 9.342], [9.202, 2.559, 1.921], [7.413, 2.789, 2.835], [10.375, 7.849, 1.537], [0.563, 8.998, 2.369], [0.757, 8.316, 11.246], [11.158, 3.967, 0.649], [7.567, 7.23, 9.683], [1.864, 10.785, 0.721], [4.653, 6.913, 1.671], [10.482, 1.103, 9.69], [11.321, 5.631, 10.359], [9.674, 9.711, 8.375], [10.914, 0.262, 2.16], [5.331, 9.783, 0.83], [7.824, 6.138, 1.539], [8.604, 0.093, 7.336], [6.762, 1.544, 9.952], [6.745, 8.85, 1.761]], "Si": [[7.251, 3.019, 4.289], [10.396, 5.39, 5.017], [4.215, 10.73, 0.808], [10.079, 3.338, 2.816], [10.883, 10.381, 6.325], [5.749, 0.717, 3.533], [2.436, 4.743, 7.057], [3.569, 6.324, 0.814], [1.694, 1.74, 6.818], [2.315, 9.668, 5.116], [3.517, 6.491, 9.155], [9.619, 7.619, 7.146], [11.119, 3.87, 7.668], [5.431, 1.371, 9.325], [6.702, 1.882, 6.487], [2.861, 1.046, 3.683], [8.12, 4.636, 6.607], [5.148, 4.514, 10.159], [9.993, 2.205, 5.733], [8.3, 11.102, 5.02], [1.07, 3.459, 4.565], [11.211, 0.281, 3.619], [2.398, 6.363, 3.746], [1.567, 8.716, 8.115], [4.576, 8.358, 6.928], [5.304, 4.171, 7.702], [1.925, 9.481, 2.597], [6.726, 9.052, 3.229], [2.792, 3.231, 9.639], [4.134, 0.046, 6.801], [0.734, 7.411, 6.281], [2.068, 3.912, 1.907], [4.626, 8.582, 4.341], [9.819, 8.325, 4.089], [2.829, 0.094, 9.209], [6.711, 7.097, 8.465], [0.511, 5.672, 8.966], [3.991, 2.854, 5.096], [6.781, 10.279, 7.988], [7.112, 6.67, 5.271], [2.138, 8.78, 10.878], [4.291, 1.912, 0.679], [3.917, 5.932, 5.373], [11.298, 1.676, 8.589], [0.343, 5.822, 2.38], [8.673, 6.424, 2.725]]}}, "structure_relaxed_by_dft": {"cubic_cell_side_angstrom": 11.329, "positions_angstrom": {"C": [[0.708, 5.279, 4.141], [3.151, 3.454, 0.372], [7.711, 4.789, 4.692], [1.678, 10.941, 3.758], [2.726, 8.272, 3.812], [9.88, 4.058, 6.349], [3.183, 1.299, 5.682], [8.249, 1.645, 5.387], [2.589, 2.941, 3.572], [10.327, 7.237, 2.431], [4.302, 0.747, 2.337], [4.62, 3.079, 9.128], [0.127, 7.356, 8.092], [5.254, 7.18, 5.461], [10.409, 7.205, 5.486], [10.94, 2.223, 4.108], [4.079, 4.656, 0.194], [1.89, 1.721, 8.804], [11.187, 0.939, 6.803], [5.671, 2.144, 4.783], [9.471, 9.541, 7.322], [2.063, 9.891, 9.398], [4.094, 9.793, 5.702], [4.106, 4.317, 6.247], [9.043, 4.895, 3.763], [1.278, 3.476, 6.455], [2.333, 4.982, 8.905], [10.061, 10.344, 4.555], [0.062, 4.073, 1.687], [6.939, 10.762, 3.804], [1.08, 9.317, 6.377], [2.428, 6.572, 6.471], [4.091, 0.601, 10.702], [6.906, 3.51, 7.308], [3.353, 7.348, 10.707], [2.205, 5.847, 1.994], [7.949, 7.744, 3.933], [7.955, 6.539, 7.067], [5.709, 0.532, 7.581], [3.019, 7.52, 7.615], [5.931, 8.669, 8.011], [8.282, 10.451, 6.88], [2.604, 9.921, 0.981], [5.346, 5.754, 8.813]], "H": [[5.679, 2.425, 0.64], [7.317, 10.528, 9.364], [9.178, 2.527, 1.932], [7.362, 2.815, 2.816], [10.33, 7.849, 1.521], [0.544, 8.966, 2.323], [0.878, 8.237, 11.144], [11.13, 3.939, 0.629], [7.547, 7.213, 9.714], [1.883, 10.742, 0.776], [4.684, 6.924, 1.758], [10.482, 1.107, 9.687], [0.012, 5.652, 10.343], [9.649, 9.704, 8.398], [10.922, 0.249, 2.141], [5.387, 9.845, 0.859], [7.784, 6.139, 1.534], [8.569, 0.106, 7.315], [6.655, 1.397, 9.967], [6.776, 8.844, 1.739]], "Si": [[7.253, 3.018, 4.283], [10.388, 5.392, 5.003], [4.23, 10.752, 0.889], [10.058, 3.326, 2.814], [10.875, 10.377, 6.328], [5.753, 0.72, 3.542], [2.445, 4.741, 7.05], [3.628, 6.311, 0.877], [1.704, 1.712, 6.818], [2.306, 9.68, 5.094], [3.554, 6.465, 9.119], [9.626, 7.629, 7.154], [11.133, 3.885, 7.663], [5.318, 1.368, 9.33], [6.713, 1.9, 6.506], [2.84, 1.05, 3.67], [8.142, 4.631, 6.624], [5.228, 4.497, 10.191], [10.005, 2.194, 5.727], [8.301, 11.087, 5.021], [1.063, 3.456, 4.561], [11.202, 0.275, 3.609], [2.372, 6.359, 3.761], [1.552, 8.75, 8.103], [4.565, 8.341, 6.88], [5.289, 4.172, 7.709], [1.902, 9.442, 2.599], [6.731, 9.026, 3.21], [2.806, 3.29, 9.664], [4.445, 0.125, 6.291], [0.742, 7.424, 6.277], [2.047, 3.929, 1.901], [4.606, 8.536, 4.275], [9.818, 8.311, 4.085], [2.598, 0.207, 9.617], [6.719, 7.052, 8.483], [0.511, 5.709, 8.94], [3.984, 2.897, 5.06], [6.774, 10.288, 7.992], [7.114, 6.661, 5.271], [2.25, 8.793, 10.867], [4.273, 1.953, 0.744], [3.913, 5.943, 5.379], [11.277, 1.694, 8.575], [0.323, 5.818, 2.349], [8.65, 6.408, 2.717]]}}, "run_times": ["melt and quenches on learned NEPs in LAMMPS, and an anneal on PET-MAD-S 1.6, 6 runs (110 to 112 atoms): 4,125 to 5,482 s each on 4 vCPUs (AMD EPYC).", "r²SCAN+rVV10 relaxation in VASP, 5 runs (110 to 112 atoms): 459 to 1,306 s each on 16 vCPUs (AMD EPYC, Intel Xeon).", "r²SCAN response to a field in VASP, 3 runs (111 to 112 atoms): 1,269 to 2,100 s each on 16 vCPUs (AMD EPYC).", "r²SCAN response to a field in VASP (again, by damped steps, as the Born charges had missed their sum rule), 3 runs (111 to 112 atoms): 2,224 to 3,760 s each on 16 vCPUs (AMD EPYC).", "r²SCAN+rVV10 force constants in VASP, 3 runs (111 to 112 atoms): 608 to 850 s each on 16 vCPUs (AMD EPYC).", "r²SCAN+rVV10 elastic constants in VASP, 5 runs (110 to 112 atoms): 1,040 to 1,854 s each on 16 vCPUs (AMD EPYC, Intel Xeon).", "HSE06 levels in VASP, 3 runs (111 to 112 atoms): 113 to 128 s each on 16 vCPUs (AMD EPYC, Intel Xeon).", "r²SCAN optical spectrum in VASP, 3 runs (111 to 112 atoms): 358 to 451 s each on 16 vCPUs (AMD EPYC, Intel Xeon)."]}